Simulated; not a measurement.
{"formula": "V4CoRh4", "space_group": "I4/mmm", "property": "orbital make-up of the electronic states", "method": {"name": "r²SCAN, with Löwdin's projections of the states", "program": "our DFT code", "known_error": "In our tests on 61 crystals, our DFT code and VASP agreed within 0.05 eV on a centre and 1 point on a share nine times in ten, but another choice of orbitals often changes a share by 10 to 60% of itself, and typically moves a centre by 0.1 eV, or by 0.3 for an early metal's d and 0.7 for a metal's p."}, "notes": ["Our DFT code projects the states on free atoms' orbitals, made orthogonal by Löwdin's method, and our own script averages over energy, so counts and shares are approximate.", "A shell's centre is the mean energy of the middle 80% of its filled states, over all its element's atoms, and its marks are the means around their 10% and 90% points. Its count includes its share of the bonds, so a formally empty shell has one too.", "Energies are from the Fermi level, and states are counted down to −12 eV, or −17 for V 3d. A shell may have gaps between its marks, so its centre is a mean and needn't be a level. Weight in a distant band can pull a mark far out, and the centre too.", "Densities of states are of both spins, and are converged to about 5%, except beside narrow peaks and in dips. Those at the Fermi level are averaged over about 0.1 eV, so beside a steep edge they take in its tail.", "The rest of the states lies in shells that aren't named, such as most elements' outer s, or in no orbital, as between the atoms. Most metals' empty p shells aren't projected on, so their neighbours' counts and shares take in part of that weight.", "The remaining notes are on the crystal's structure and ground state.", "r²SCAN puts the magnetic metals Cr, Fe and Co too low in energy beside many of their compounds, so one that has been made can seem unstable, most of all where that element is among its competing phases.", "r²SCAN can give a metal moments that are too large, or that the real one lacks, and can choose the wrong order."], "caution": "The crystal's structure or ground state is in some doubt; see the notes after the results.", "values": {"filled_shells": {"V 3d": {"electrons_per_atom": 3.8, "centre_eV": -2.11, "lower_mark_eV": -4.7, "upper_mark_eV": -0.4}, "Co 3d": {"electrons_per_atom": 7.8, "centre_eV": -2.39, "lower_mark_eV": -4.7, "upper_mark_eV": -0.9}, "Rh 4d": {"electrons_per_atom": 8.2, "centre_eV": -3.48, "lower_mark_eV": -5.3, "upper_mark_eV": -1.3}}, "states_at_the_fermi_level_per_eV_per_atom": 0.89, "mean_states_per_eV_per_atom_in_ranges_from_the_fermi_level": {"−1.5 to 0 eV": 1.04, "−0.3 to 0 eV": 0.72, "0 to 0.3 eV": 1.09, "0 to 1.5 eV": 1.38}, "shares_at_the_fermi_level_percent": {"V 3d": 59, "Rh 4d": 26, "Co 3d": 8, "the rest": 6}, "states_at_the_fermi_level_per_eV_per_atom_of_its_element": {"V 3d": 1.19, "Co 3d": 0.61, "Rh 4d": 0.53}}, "structure": {"cell": {"a": 8.038, "c": 3.68}, "sites": [["V", "8i", 0.321, 0, 0], ["Co", "2a", 0, 0, 0], ["Rh", "8h", 0.3359, 0.3359, 0]], "relaxed_in": "r²SCAN", "starting_structure": "a calculated one from the Alexandria database"}, "ground_state": {"method": "r²SCAN", "program": "our DFT code", "energy_above_hull_meV_per_atom": 104, "magnetic_order": "ferrimagnetic", "kind_of_order_is_decided_in_this_method": false}, "notes_on_the_results": {"notes": ["Within 1.5 eV of the Fermi level the density of states, per eV and atom and averaged over about 0.1 eV, is highest (2.00) at +1.35 eV. Within 1.5 eV of the Fermi level it is lowest (0.68) at −0.60 eV.", "The remaining notes are on the crystal's structure and ground state.", "The magnetic order is undecided, since the lowest states are too close to rank with confidence."]}, "run_times": {"this_property": ["Our DFT code, r²SCAN single point with density of states (9 atoms, 11×11×11 k-mesh, 20×20×20 k-mesh for the density of states, spin-polarised): 2.2 min on 16 vCPUs (Intel Xeon)."]}}